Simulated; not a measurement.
{"formula": "Fe2Si3", "space_group": "Pbcn", "property": "relaxed structure and formation energy", "method": {"name": "r²SCAN", "program": "dft", "known_error": "On alloys and other crystals with few anions or none in our tests, it missed measured formation enthalpies by 0.05 eV per atom and volumes by 1.5% on average. Its competing phases and elements may have used any of our builds. Put on one zero, their energies agreed within 0.13 meV per atom in nine of ten, but about one magnetic run in fifty ended in another state."}, "notes": ["A learned potential took the relaxation's first steps, and DFT finished it. No distortion of lower symmetry was looked for, except any that an order of spins or orbitals brings, so the crystal may be unstable against one.", "The hull is built from a list of measured and predicted phases of these elements, in the same method. Most of those were relaxed by a learned potential and then loosely by DFT, which in a few left the potential's cell as it was.", "In our tests the cohesive energies of 22 transition metals missed by 0.4 eV per atom on average, and a compound carries its elements' errors in proportion.", "A label such as Fe1 counts that element's sites, in the structure's order.", "The formation energy is relative to ferromagnetic bcc Fe and diamond Si.", "Our list of phases has no other structure of this formula, so none was compared.", "r²SCAN puts the magnetic metals Cr, Fe and Co too low in energy beside many of their compounds, so one that has been made can seem unstable, most of all where that element is among its competing phases. In our tests, the formation energies of CoSb, Co₂P, Zr₂Co, HfCo₂, FeGe, FeSi and Cr₃Si lay about 0.1 to 0.2 eV per atom above measured ones, but those of Pt's alloys with Cr or Fe (CrPt₃, FePt, FePt₃ and Fe₃Pt) lay about as far below.", "In an intermetallic compound, boride, carbide or silicide of a transition metal, the gap in r²SCAN can be too wide as well as too narrow."], "caution": "Some of these results are doubtful; see the notes after them.", "structure": {"cell": {"a": 10.486, "b": 8.486, "c": 5.245}, "sites": [["Fe", "4c", 0, 0.0388, 0.25], ["Fe", "4c", 0, 0.5765, 0.25], ["Fe", "8d", 0.2458, 0.1883, 0.2332], ["Si", "8d", 0.0748, 0.2083, 0.9448], ["Si", "8d", 0.1295, 0.3929, 0.397], ["Si", "8d", 0.1783, 0.0631, 0.5803]], "relaxed_in": "r²SCAN", "before_relaxation": {"source": "a guess, made by putting other elements into another crystal's structure, and relaxing or resizing it with learned potentials", "space_group": "Pbcn", "cell": {"a": 10.475, "b": 8.461, "c": 5.263}, "sites": [["Fe", "4c", 0, 0.0415, 0.25], ["Fe", "4c", 0, 0.5755, 0.25], ["Fe", "8d", 0.2456, 0.1875, 0.235], ["Si", "8d", 0.0749, 0.2111, 0.9477], ["Si", "8d", 0.1308, 0.3932, 0.3991], ["Si", "8d", 0.177, 0.0642, 0.5804]]}}, "values": {"formation_energy_eV_per_atom": -0.2, "energy_above_hull_meV_per_atom": 80, "cohesive_energy_eV_per_atom": 4.87, "band_gap_eV": 0.63, "gap_is_direct": true, "least_direct_gap_eV": 0.63, "density_g_per_cm3": 5.58, "volume_Å3_per_atom": 11.67, "magnetic_order": "none", "dimensions_of_bonding": 3, "is_polar": false, "nearest_neighbours_Å": {"Fe–Si": 2.21}, "neighbours": {"Fe1": "8 Si at 2.24 to 2.56 Å and 4 Fe (2 at 2.70 and 2 at 2.87 Å)", "Fe2": "6 Si (2 at 2.21, 2 at 2.23 and 2 at 2.31 Å) and 4 Fe (2 at 2.83 and 2 at 2.93 Å)", "Fe3": "7 Si at 2.22 to 2.39 Å and 4 Fe (3 at 2.83 and 1 at 2.87 Å)", "Si1": "5 Fe at 2.23 to 2.46 Å and 3 Si (1 at 2.52, 1 at 2.58 and 1 at 2.64 Å)", "Si2": "4 Fe at 2.21 to 2.31 Å and 2 Si at 2.64 and 2.66 Å", "Si3": "5 Fe at 2.22 to 2.56 Å and 4 Si (1 at 2.52, 2 at 2.64 and 1 at 2.66 Å)"}, "lowest_mixture_of_other_formulas": [{"formula": "FeSi2", "space_group": "Cmce", "share_of_atoms": 0.6, "formation_energy_eV_per_atom": -0.284, "structure_is_from": "the Materials Project"}, {"formula": "FeSi", "space_group": "P2_13", "share_of_atoms": 0.4, "formation_energy_eV_per_atom": -0.276, "structure_is_from": "the Materials Project"}], "energy_above_that_mixture_meV_per_atom": 80}, "notes_on_the_results": {"notes": ["With a gap as narrow as this crystal's, r²SCAN can put the wrong valley lowest, as it does in Ge.", "The relaxed crystal is itself among the listed phases, one built by analogy with a form of Ru₂Si₃.", "No moments survive from a start with parallel spins.", "The band gap is direct, at Γ."]}, "run_times": {"relaxation_and_ground_state": ["The learned potential PET-OMat, first guess at the structure, which DFT may not use (40 atoms): 13 s on 4 vCPUs (AMD EPYC).", "r²SCAN single point, 3 runs (40 atoms): from 12 s (90 k-points) to 17 s (96 k-points) on 16 vCPUs (AMD EPYC), summing to 43 s.", "r²SCAN relaxation (40 atoms, 54 k-points, 6 steps): 18 s on 16 vCPUs (AMD EPYC).", "r²SCAN single point with band energies, 2 runs (40 atoms, 48 k-points): 14 s (bands at 4 k-points) and 34 s (bands at 84 k-points) on 16 vCPUs (AMD EPYC).", "Together these used 30 vCPU-minutes."]}}